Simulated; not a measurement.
{"material": "amorphous Ge₃₅Sb₁₄Se₂₉Te₂₂", "nominal_atomic_percent": {"Ge": 35.0, "Sb": 14.0, "Se": 29.0, "Te": 22.0}, "how_its_cells_were_made": "A learned potential (a NEP) cooled 6 melts of about 100 atoms (starting temperature 1200 K) at 0.7 K/ps, under 0.3 GPa, and another, PET-MAD, annealed them. VASP, in r²SCAN+rVV10 without spin, then relaxed each glass's atoms and volume at 0 K. The melts were cooled under a load, which was chosen to bring six trial glasses near their measured densities. So fast a quench leaves more disorder than a real glass has, and the composition may really crystallise or unmix.", "cell": "Number 3 of 6. One cell's values scatter about the glass's.", "atoms_in_the_cell": {"Ge": 35, "Sb": 14, "Se": 29, "Te": 22}, "structure": {"method": "A learned potential's quench, last relaxed in r²SCAN+rVV10 by our DFT code.", "cubic_cell_side_angstrom": 14.283, "positions_angstrom": {"Ge": [[4.75, 4.54, 2.97], [2.14, 3.58, 10.8], [1.42, 9.09, 0.81], [11.47, 13.48, 8.71], [6.8, 7.51, 2.31], [8.65, 12.49, 13.49], [12.36, 10.01, 0.46], [12.99, 4.16, 8.84], [12.78, 10.61, 5.99], [7.95, 0.68, 8.32], [4.9, 0.85, 3.88], [13.39, 11.95, 7.98], [4.54, 7.76, 5.38], [10.3, 10.1, 6.28], [2.5, 6.95, 1.57], [6.78, 3.17, 5.9], [2.03, 1.34, 9.62], [6.89, 13.4, 10.7], [12.69, 1.36, 11.36], [10.36, 10.54, 2.12], [8.71, 5.0, 8.22], [9.68, 6.26, 13.03], [1.79, 3.27, 13.23], [8.44, 9.69, 9.49], [10.26, 1.48, 5.73], [12.83, 7.98, 8.87], [0.24, 1.31, 13.03], [11.02, 3.06, 11.79], [2.24, 0.2, 5.17], [1.83, 5.74, 7.14], [10.71, 4.64, 9.88], [7.22, 12.73, 2.82], [10.27, 3.26, 0.72], [10.87, 6.73, 2.16], [10.4, 14.17, 2.06]], "Sb": [[7.66, 8.19, 12.87], [2.16, 4.04, 3.77], [5.01, 10.62, 12.41], [14.09, 13.98, 0.86], [2.79, 10.98, 10.6], [5.5, 2.08, 11.7], [11.96, 6.39, 5.62], [0.74, 11.29, 12.59], [6.98, 10.66, 5.02], [13.9, 1.94, 2.72], [2.81, 10.78, 6.76], [13.74, 11.93, 3.79], [4.86, 8.47, 8.82], [8.93, 1.97, 13.04]], "Se": [[11.61, 13.64, 0.1], [6.24, 11.05, 10.01], [6.07, 6.03, 4.38], [13.19, 4.18, 6.44], [13.88, 9.37, 2.41], [12.13, 4.06, 13.73], [2.43, 1.4, 2.83], [2.57, 11.1, 0.37], [4.26, 6.19, 7.62], [11.1, 2.08, 2.79], [9.12, 5.12, 1.75], [2.27, 6.97, 3.95], [13.72, 1.8, 9.19], [6.2, 12.99, 13.13], [10.45, 1.41, 8.29], [11.19, 6.7, 10.98], [12.72, 5.65, 3.22], [0.32, 8.7, 13.02], [10.56, 8.26, 7.9], [11.63, 7.66, 0.12], [5.0, 13.46, 2.12], [10.49, 12.47, 3.74], [7.16, 3.06, 8.54], [8.16, 0.33, 1.53], [11.63, 13.52, 11.1], [8.13, 10.89, 1.13], [1.65, 14.22, 11.66], [6.24, 2.75, 2.77], [4.76, 0.22, 9.92]], "Te": [[7.65, 4.39, 12.52], [14.14, 8.38, 6.32], [9.51, 10.19, 12.04], [4.53, 4.48, 10.68], [4.85, 6.12, 0.73], [7.63, 0.55, 5.5], [13.1, 10.4, 10.05], [1.46, 13.1, 7.87], [2.8, 3.25, 6.45], [3.88, 2.0, 14.03], [5.2, 12.26, 6.57], [9.43, 4.11, 5.71], [2.29, 11.76, 4.08], [5.2, 9.6, 3.02], [7.13, 7.21, 10.26], [9.77, 8.49, 3.82], [7.14, 8.36, 6.69], [0.76, 5.6, 9.8], [0.84, 5.12, 0.64], [3.16, 8.25, 11.17], [13.73, 0.44, 5.15], [9.41, 12.04, 8.04]]}}, "density": {"method": "The volume that VASP's r²SCAN+rVV10 gave after the learned potential's quench.", "known_error": "It was about 4% under the measured density in 32 chalcogenide glasses and films.", "g_per_cm3": 5.32}, "thermal_conductivity": {"method": "Calculated by the harmonic theory of Allen and Feldman, in r²SCAN+rVV10 without spin, by our plane-wave PAW DFT code. That relaxed the cell's atoms again at its volume, to 0.003 eV/Å, and found its force constants by perturbation theory, at 300 eV and Γ. They were interpolated to 4×4×4 wavevectors. The long-ranged forces of the Born charges are left out in this cell, where the filled and empty levels at that k-point, which may be a defect's, lie within 0.5 eV, and the levels there are smeared by 0.05 eV. A mode's diffusivity sums its couplings to the others by the heat flux, and we gave that sum's delta function a Gaussian's standard deviation of 0.36 meV, which is four spacings of the lower half of the modes. The modes have Bose–Einstein statistics, and the structure is frozen at every temperature. Anharmonicity, the long free paths of sound waves, any electrons' heat and a film's interfaces are left out.", "known_error": "It usually reads low, and it failed its check on changes. For about 35 chalcogenide glasses and films at room temperature, it gave a median of about 0.75 of the measured value, and 0.6 to 1.15 for eight in ten. Most bulk selenides read about 0.7, as did Ge₂Sb₂Te₅, the best-measured film, while one laboratory's films and two Te-rich glasses mostly read high. It followed the changes among bulk Ge–Ga–Se glasses, but among like tellurides it did worse than assuming none. Other temperatures are unchecked, and many such glasses soften or crystallise below 600 K.", "at_300_k_w_per_m_k": 0.172, "along_x_y_and_z_at_300_k_w_per_m_k": [0.167, 0.179, 0.169], "by_temperature_w_per_m_k": {"100 K": 0.157, "150 K": 0.166, "200 K": 0.169, "250 K": 0.171, "300 K": 0.172, "400 K": 0.173, "500 K": 0.173, "600 K": 0.174}}, "run_times": ["r²SCAN+rVV10 relaxation, perturbation theory and Allen–Feldman sums in our DFT code (100 atoms): 964 s on 16 vCPUs (AMD EPYC)."]}